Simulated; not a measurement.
{"formula": "KAg3F6", "space_group": "Cmmm", "property": "magnetic ground state among collinear orders", "method": {"name": "r²SCAN", "program": "dft", "known_error": "On oxides and halides that come out as metals without a U in our tests, it told rightly whether a magnet has a net moment or is an antiferromagnet in 25 of 44, and gave moments to 32 of 38 that have no magnetic order. Its competing phases and elements may have used any of our builds. Put on one zero, their energies agreed within 0.13 meV per atom in nine of ten, but about one magnetic run in fifty ended in another state."}, "notes": ["The moments are spins alone, and a site's is that within a sphere whose radius is about 0.4 of its atom's shortest bond.", "A label such as Ag1 counts that element's sites, in the structure's order.", "The polarisation is averaged over about 0.1 eV.", "Without a U, r²SCAN can turn an insulating oxide or halide with moments into a metal.", "r²SCAN can give a metal moments that are too large, or that the real one lacks, and can choose the wrong order."], "caution": "Some of these results are doubtful; see the notes after them.", "values": {"magnetic_order": "ferrimagnetic", "kind_of_order_is_decided_in_this_method": true, "net_moment_μB_per_formula_unit": 0.0, "site_moments_μB": {"Ag1": 0.45, "Ag2": -0.25, "F1": -0.09, "F2": 0.07}, "spin_polarisation_at_fermi_level_percent": 84, "whole_band_gap_of_the_insulating_spin_eV": 0.2, "list_of_orders": [{"order": "the ground state's order (spins opposed in none of the Ag1–Ag1 pairs at 3.68 Å, all of the Ag1–Ag2 pairs at 3.94 Å and none of the Ag1–Ag1 pairs at 6.96 Å)", "energy_meV_per_magnetic_atom": 0}, {"order": "spins opposed in all of the Ag1–Ag1 pairs at 3.68 Å, half of the Ag1–Ag2 pairs at 3.94 Å and none of the Ag1–Ag1 pairs at 6.96 Å", "energy_meV_per_magnetic_atom": 6.6}, {"order": "spins opposed in none of the Ag1–Ag1 pairs at 3.68 Å, half of the Ag1–Ag2 pairs at 3.94 Å and all of the Ag1–Ag1 pairs at 6.96 Å", "energy_meV_per_magnetic_atom": 8.2}]}, "structure": {"cell": {"a": 7.833, "b": 11.505, "c": 3.675}, "sites": [["K", "2a", 0, 0, 0], ["Ag", "2b", 0.5, 0, 0], ["Ag", "4f", 0.25, 0.25, 0.5], ["F", "4j", 0, 0.1724, 0.5], ["F", "8p", 0.1919, 0.3762, 0]], "relaxed_in": "r²SCAN", "starting_structure": "a calculated one from the Alexandria database"}, "ground_state": {"method": "r²SCAN", "program": "dft", "energy_above_hull_meV_per_atom": 22}, "notes_on_the_results": {"notes": ["By their coarse meshes of k-points, the list's energies can be several meV off.", "Spins are parallel out to 3.92 Å, and opposed in all of the Ag1–Ag2 pairs at 3.94 Å and in none of the Ag2–Ag2 pairs at 5.37 Å.", "This is the lowest state found from ten collinear starts. The list's distances and energies, per Ag, are from rougher runs with fewer k-points, on the structure relaxed from parallel spins. Some spins of a parallel start turned over by themselves, so there is no relaxed parallel state to compare with. The list leaves out further states, from +12.4 up.", "It is a half-metal, with its gap in the spin of the negative moments. The polarisation's average reaches an edge of that gap, so the polarisation isn't a half-metal's 100% in the other spin, and the crystal may only be near one."]}}